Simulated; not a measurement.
{"step": "AlH(CH3)2* → Al(CH3)2* + H*", "covered_by": "CO*, 6 in the cell, or 6.6 a nm²", "face": "CoAl(110)", "about": "Part of a network of reactions for the thermal atomic layer deposition of CoAl on itself. The slab was cut from the crystal at rev-vdW-DF2's lattice (a = 2.839 Å), and is 6.2 Å thick, with its lowest 50% of atoms held and Al and Co outermost. It's the face that NiAl and RhAl have lowest in rev-vdW-DF2, and its surface energy is 5% above that of CoAl's own lowest, (210), at the middle of the film's range of chemical potentials. In rev-vdW-DF2's tests of this slab with Cl, CO and an adatom, a finer k-mesh than the energies' moved an energy of adsorption by up to 0.02 eV (0.8%), a wider cell (where the site was the same) by 0.006 eV (0.3%), and more held layers by 0.04 eV (1.9%), where the percentages are of those energies' mean size. The clean slab has no moment in rev-vdW-DF2, but r²SCAN+rVV10 has a magnetic state that is 41 meV an atom lower, which isn't used.", "method": "Plane-wave PAW DFT in our DFT code. rev-vdW-DF2 made the structures and vibrations, from starts that learned potentials proposed, and r²SCAN+rVV10, optB88-vdW and RPBE are single points on those structures. optB88-vdW is close kin to rev-vdW-DF2, so their agreement shows little. RPBE has no dispersion, so it binds large fragments too weakly, to the slab and to each other. A star marks what is adsorbed. Energies are electronic, with no zero-point energy unless they say so. PET-MAD ran with D3 dispersion. The slab is Al32Co32, with its lowest 32 atoms held, in a cell of 0.91 nm² by 22.5 Å, with a dipole correction. Its k-mesh is 2×2 shifted for structures and 3×3 shifted for energies, which are extrapolated from a Gaussian smearing of 0.2 eV. Each energy had a search for lower electronic states. rev-vdW-DF2's also tested for a magnet, and the other methods have spin only where it found one. In a bond or a structure the slab's atoms are marked (s) and the layer's (l), and z is from the slab's highest atom under the layer alone. Atoms count as bonded within 1.22 times the sum of their covalent radii plus 0.1 Å, and hollows of different stacking aren't told apart. Wavenumbers are with the slab held still, so by the reduced mass the stretch of a bond to one of its atoms is too low, by up to about half where that atom is much the lighter. The layer is held still too, so the stretch of a heavy atom's bond to one of its light atoms can be several times too low. The layer's copies are spectators, and whatever the equation names is added to them. Every structure has that same count, which stay whole on the slab but are arranged anew, and its energy is taken against the layer alone, as its own search arranged it, which needn't be the lowest way. What is added can squeeze the spectators into the rest of a small cell, which can cost more than on a wide face at this coverage. Only a metal atom that is added, bare or in a complex, may bond to spectators, and not if one of its ligands is their like. Any other bond to one counts as another species, and so as another step. Whether such a layer would form, or last at a process's temperature, isn't tested here. Each reactant and product is at its lowest found, in a cell of its own with the whole layer. But AlH(CH3)2* was sought by landing the free molecule, so a lower form may lie behind a barrier. A path may pass through such a form, and the values still count from the given one.", "the_layer_alone_in_rev-vdW-DF2": {"copies_by_their_bonds": {"C to 1 Co": 6}}, "search": "The learned potential PET-MAD began 18 scans and 40 guesses with the bonds half made, tried tops in 64 further arrangements of the spectators, and refined the lowest. DFT tried 1 of its lowest paths, and a lower one may exist. Moves between sites, of the spectators too, are taken to be faster than the step.", "known_errors": ["Against 15 barriers of small molecules on Ru, Rh, Ir and NiAl, derived from measurements (three are those of functionals that match molecular beams, one of them RPBE), the mean absolute error was 0.41 eV (46% of the mean size) in rev-vdW-DF2, 0.50 (55%) in r²SCAN+rVV10, 0.35 (39%) in optB88-vdW and 0.16 (18%) in RPBE. On average rev-vdW-DF2 put the 7 from the gas 0.56 eV (77%) too low, the 5 splittings on the surface 0.29 eV (31%) too low and the 3 recombinations 0.28 eV (22%) too high. In rev-vdW-DF2, 29 differences between them of over 0.2 eV (0.87 on average) were 58% off, and 86% had the right sign. So rev-vdW-DF2 missed our pass mark (0.2 eV and 25%, with differences under 50% off and 85% right in sign). RPBE met it. Trends between faces are barely tested. No measured case had a halogen, a precursor or a large ligand, or was on Mo or a silicide.", "In all 26 whole reactions that were checked against tabulated enthalpies (of metal halides, carbonyls and RuO₄), all four methods put the way from the gaseous precursor to the film too far uphill, by a mean 1.6 to 1.9 eV a molecule (47% to 57% of the mean size). Their spread doesn't show this error, and how it's shared among the steps is unknown.", "That check is of clean faces. Among spectators only two values were checked, water's binding among O on Ru and CO's barrier to burning among O on Rh (with 0.44 of a layer, against the measured 0.5), and the mean absolute error was 0.18 eV (20% of the mean size) in rev-vdW-DF2, 0.33 (37%) in r²SCAN+rVV10, 0.18 (21%) in optB88-vdW and 0.27 (30%) in RPBE. These are too few for a pass.", "A lower arrangement may exist. A fragment that is no step's reactant has seldom had such a start.", "Of 161 random states and tops on covered faces, a search twice as long from another seed found one lower by over 0.1 eV for 29 (18%), by 1.12 eV at most, and only a higher one for 25. It found one for 1 of the 2 that had none.", "In 14 random cases with no spin in the narrower cells, VASP's r²SCAN+rVV10 gave the saddles' heights over their two ends within 0.008 eV of this program's on average (1.0% of their mean size), and 0.04 eV at worst."], "outcome": "On the lowest proposed path DFT couldn't converge this step's saddle, so the barrier is only an estimate, which may be too high or too low. The top is no stationary point: DFT relaxed it with its reacting coordinates held where PET-MAD's path was highest, and with springs on any other bond within the adsorbate that was about to part. ", "top_above_the_reactants_eV": {"clean": {"rev-vdW-DF2": 0.03, "r²SCAN+rVV10": 0.04, "optB88-vdW": 0.04, "RPBE": 0.02}}, "top_above_the_free_molecule_eV": {"clean": {"rev-vdW-DF2": -2.53, "r²SCAN+rVV10": -2.82, "optB88-vdW": -2.44, "RPBE": -1.8}}, "reaction_energy_eV": {"covered": {"rev-vdW-DF2": -0.37, "r²SCAN+rVV10": -0.29, "optB88-vdW": -0.37, "RPBE": -0.62, "range": "0.33 eV, 80% of their mean size (0.08 eV without RPBE)", "signs": "agree"}}, "entrance": "PET-MAD pressed the molecule through the layer onto the slab and lifted it off in several ways, and DFT relaxed only the highest point of the lowest one or two, with the height of its centre held and springs that keep its bonds from stretching far, which can raise it. A point whose layer then moved by over 0.8 Å is passed over, so the easiest way in may be lower. It lay 5.4 Å from the slab, and at -0.19 eV against the free molecule in rev-vdW-DF2. So no clear barrier over the gas was seen, but the potential may hide one further in.", "in_rev-vdW-DF2": {"apart": {"AlH(CH3)2*": "Al to 2 Al and 2 Co; H to 1 Co", "Al(CH3)2*": "it lies clear of the slab; Al to a spectator's O (×2)", "H*": "H to 1 Co"}, "at_the_top": {"bonds_to_the_slab_Å": {"Al1–Co(s)": [2.53, 2.78], "Al1–Al(s)": [2.94, 2.97], "H10–Co(s)": [1.52]}, "own_bonds_Å": {"Al1–C2": 1.97, "Al1–C6": 1.97}, "bader_charge_e": 0.37, "bader_charges_e": {"Al1": 2.11, "C2": -0.71, "C6": -0.72}, "work_function_eV": {"the_layer_alone": 5.87, "with_it": 5.7}, "wavenumbers_cm-1": "34i 66 102 119 132 145 149 176 207 258 535 573 595 612 645 659 675 1170 1178 1383 1390 1397 1406 1792 2929 2931 2992 2996 3094 3100", "to_the_nearest_spectators_Å": ["Al1–O(l) 2.44", "H9–C(l) 2.53", "H5–C(l) 2.54"]}}, "doubts": ["Some of these results are doubtful; see the notes after them."], "notes_on_the_results": {"doubts": ["In rev-vdW-DF2 1 of 3 starts of AlH(CH3)2* on the clean face didn't stay as they were. The lowest of those became Al(CH3)* + CH3* + H*, 0.41 eV below the given state, which may be short-lived.", "On PET-MAD 37 of 112 starts of AlH(CH3)2* on the clean face broke up, so it may split as it lands. Its state is only the lowest that stayed whole."]}, "run_times": ["a search for a fragment's layers with the learned potential PET-MAD (92 atoms): 2,304 s on 16 vCPUs (AMD EPYC).", "anneals by molecular dynamics, and relaxations with a learned potential, and not DFT (76 atoms): 90 s on one shared H100.", "relaxations with a learned potential, and not DFT (76 atoms): 2 s on one shared H100.", "rev-vdW-DF2 relaxation of a slab in our DFT code, 4 runs (76 atoms): 61 to 153 s each on 16 vCPUs (AMD EPYC).", "rev-vdW-DF2 single point on a slab in our DFT code, with a search for lower electronic states, 3 runs (76 to 86 atoms): 33 to 508 s each on 16 vCPUs (AMD EPYC).", "a search for a fragment's poses with the learned potential PET-MAD (74 atoms): 850 s on 16 vCPUs (AMD EPYC).", "a search for a step's saddles with the learned potential PET-MAD, 2 runs (74 to 86 atoms): 932 to 1,085 s each on 16 vCPUs (AMD EPYC).", "a search for a fragment's poses among spectators with the learned potential PET-MAD (86 atoms): 630 s on 16 vCPUs (AMD EPYC).", "rev-vdW-DF2 search for a saddle and its ends in our DFT code, with the learned potential PET-MAD choosing the steps (86 atoms): 1,829 s on 16 vCPUs (AMD EPYC).", "r²SCAN+rVV10 single point on a slab in our DFT code, with a search for lower electronic states, 2 runs (76 to 86 atoms): 84 to 97 s each on 16 vCPUs (AMD EPYC).", "optB88-vdW single point on a slab in our DFT code, with a search for lower electronic states, 2 runs (76 to 86 atoms): 46 to 49 s each on 16 vCPUs (AMD EPYC, Intel Xeon).", "RPBE single point on a slab in our DFT code, with a search for lower electronic states, 2 runs (76 to 86 atoms): 17 to 30 s each on 16 vCPUs (AMD EPYC, Intel Xeon).", "rev-vdW-DF2 force constants of an adsorbate by finite differences in our DFT code, 2 runs (86 atoms): 267 to 295 s each on 16 vCPUs (AMD EPYC)."]}